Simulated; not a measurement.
{"formula": "BaIn4Se7", "space_group": "Pmn2_1", "property": "refractive index and optical absorption", "method": {"name": "r²SCAN+rVV10 by independent particles, moved to HSE06's gap, without excitons, local fields, phonons or spin–orbit coupling", "program": "dft", "known_error": "In our tests on 54 crystals with direct gaps over 1.2 eV, it missed the refractive index measured below the gap by 3% on average, while Abbe numbers were about a quarter too high, and absorption near the edge was often only half the measured."}, "notes": ["The onsets share the error of HSE06's gap. In our tests on 150 semiconductors to which it gave 1 to 4 eV, HSE06 missed the measured gap by 0.3 eV on average, and was up to about 1 eV too narrow in ionic ones.", "The remaining notes are on the crystal's structure and ground state.", "The gap in r²SCAN+rVV10 is typically 20 to 30% too narrow, by our tests."], "caution": "Some of these results are doubtful; see the notes after them.", "structure": {"cell": {"a": 16.298, "b": 6.844, "c": 6.39}, "sites": [["Ba", "2a", 0, 0.1301, 0], ["In", "4b", 0.1191, 0.6643, 0.3663], ["In", "4b", 0.2485, 0.1834, 0.3778], ["Se", "2a", 0, 0.8841, 0.4856], ["Se", "4b", 0.1052, 0.3043, 0.4721], ["Se", "4b", 0.1078, 0.694, 0.9623], ["Se", "4b", 0.2357, 0.1926, 0.9638]], "relaxed_in": "r²SCAN+rVV10", "starting_structure": "a calculated one from the Alexandria database"}, "values": {"refractive_index_at_long_wavelengths": 2.58, "electronic_permittivity": 6.68, "refractive_index_at_589_nm": 2.91, "refractive_index_at_589_nm_by_polarisation": {"along a": 3.0, "along b": 3.0, "along c": 2.71}, "birefringence_at_long_wavelengths": 0.193, "birefringence_at_589_nm": 0.288, "abbe_number": null, "onset_of_direct_absorption_at_1_per_μm_eV": 2.24, "onset_above_band_gap_eV": 0.17, "onset_of_direct_absorption_at_10_per_μm_eV": 2.87, "direct_absorption_at_589_nm_per_μm": 0.32, "efficiency_of_an_ideal_solar_cell_0.5_μm_thick_by_direct_absorption_percent": 17.3}, "ground_state": {"method": "r²SCAN+rVV10", "program": "dft", "energy_above_hull_meV_per_atom": 34, "magnetic_order": "none"}, "notes_on_the_results": {"notes": ["Every transition is moved up by 0.42 eV, which makes the least direct gap 2.08 eV, as in HSE06. That is also its band gap, to within 0.02 eV.", "The transition across r²SCAN+rVV10's least direct gap, at Γ, is allowed: its Kane energy 2|p|²/m is 2.11 eV, as a mean over polarisations (0.00 along a, 6.3 along b and 0.00 along c).", "Some polarisation reaches 1 per μm at 2.11 eV, and at 2.47 eV all of them do, a spread of 0.36 eV. By axis, it is first reached at 2.31 eV along a, 2.11 eV along b and 2.47 eV along c.", "Up to 9 eV, the mean ε₂, smoothed by 0.1 eV, has a peak of 9.5 at 5.0 eV.", "Light of 589 nm lies above the direct gap, so the index there is the real part of a complex one, which we haven't tested and which can change fast with the wavelength. The mean index rises by 0.3330 from 656 to 486 nm, for an Abbe number of 5.7, which doesn't count, since the crystal absorbs at or near those wavelengths.", "Sunlight (AM1.5G) offers 13.1 mA/cm² above the band gap of 2.07 eV, of which a film 500 nm thick on a mirror, with no reflection at its front, absorbs 10.7. With only the radiative loss of a perfect absorber with that gap, a film's efficiency would be 17.3%."]}, "run_times": {"this_property": ["HSE06 single point with band energies (24 atoms, 18 k-points, bands at 6 k-points): 50 s on 32 vCPUs (AMD EPYC).", "r²SCAN+rVV10 single point with independent-particle optics (24 atoms, 24 k-points, 309 bands, k·p interpolation between the k-points): 4.6 min on 4 vCPUs (AMD EPYC).", "r²SCAN+rVV10 single point with independent-particle optics (24 atoms, 24 k-points, 1 k-point for the optics, 55 empty bands): 2.7 min on 4 vCPUs (AMD EPYC).", "Together these used 56 vCPU-minutes."]}}